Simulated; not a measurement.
{"formula": "Na3BiSiO4(CO3)", "space_group": "P2_1/m", "property": "refractive index and optical absorption", "method": {"name": "r²SCAN by independent particles, moved to HSE06's gap, without excitons, local fields, phonons or spin–orbit coupling", "program": "dft", "known_error": "In our tests on 54 crystals with direct gaps over 1.2 eV, it missed the refractive index measured below the gap by 3% on average, while Abbe numbers were about a quarter too high, and absorption near the edge was often only half the measured."}, "notes": ["If p, d or f levels of Bi form a band edge, spin–orbit coupling mixes them, which can brighten a weak or forbidden transition, though not one that parity forbids, and can shrink the spread between polarisations.", "The onsets share the error of HSE06's gap. In our tests on 56 compounds of Tl, Pb or Bi, HSE06 without spin–orbit coupling missed the measured gap by 0.5 eV on average, and was usually too wide.", "Coordinates of k are in the reciprocal axes of the conventional cell.", "The remaining notes are on the crystal's structure and ground state.", "With spin–orbit coupling a gap in r²SCAN is usually too narrow, so it needn't be nearer the real one than the gap without."], "caution": "Some of these results are doubtful; see the notes after them.", "structure": {"cell": {"a": 5.114, "b": 7.078, "c": 9.404, "beta": 91.65}, "sites": [["Na", "2e", 0.2231, 0.25, 0.4133], ["Na", "4f", 0.2452, 0.507, 0.7481], ["Bi", "2e", 0.764, 0.25, 0.8703], ["Si", "2e", 0.2899, 0.25, 0.1001], ["C", "2e", 0.7308, 0.25, 0.5537], ["O", "2e", 0.1825, 0.25, 0.9314], ["O", "2e", 0.5115, 0.25, 0.618], ["O", "2e", 0.6099, 0.25, 0.0956], ["O", "2e", 0.7334, 0.25, 0.4174], ["O", "2e", 0.9505, 0.25, 0.6261], ["O", "4f", 0.1924, 0.0665, 0.1882]], "relaxed_in": "r²SCAN", "starting_structure": "a calculated one from the Materials Project"}, "values": {"refractive_index_at_long_wavelengths": 1.75, "electronic_permittivity": 3.07, "refractive_index_at_589_nm": 1.79, "refractive_index_at_589_nm_by_polarisation": {"along b": 1.77, "at 22° from a": 1.78, "at 20° from c": 1.81}, "birefringence_at_long_wavelengths": 0.047, "birefringence_at_589_nm": 0.044, "abbe_number": 30, "onset_of_direct_absorption_at_1_per_μm_eV": 4.69, "onset_above_band_gap_eV": 0.2, "onset_of_direct_absorption_at_10_per_μm_eV": 5.08, "direct_absorption_at_589_nm_per_μm": 0, "efficiency_of_an_ideal_solar_cell_0.5_μm_thick_by_direct_absorption_percent": 0.0}, "ground_state": {"method": "r²SCAN", "program": "dft", "energy_above_hull_meV_per_atom": 13, "magnetic_order": "none"}, "notes_on_the_results": {"notes": ["Every transition is moved up by 0.73 eV, which makes the least direct gap 4.69 eV, as in HSE06. The band gap in HSE06 is 4.49 eV, and without phonons nothing is absorbed between the two.", "The transition across r²SCAN's least direct gap, at a point near k = (0.5, 0.47, −0.44), is weak: its Kane energy 2|p|²/m is 0.88 eV, as a mean over polarisations. Several states lie at each end, and the Kane energy is summed over those at one end. The first transition at that point whose mean Kane energy is 1 eV or more lies 0.71 eV higher.", "Some polarisation reaches 1 per μm at 4.69 eV, and at 4.97 eV all of them do, a spread of 0.28 eV. The first polarisation lies along a and the last at 4° from c, 86° apart.", "Up to 12 eV, the mean ε₂, smoothed by 0.1 eV, has peaks of 3.6 at 7.3 eV and 3.5 at 8.8 eV.", "Spin–orbit coupling, which is left out, narrows the least direct gap by 0.75 eV, and may move the onsets by as much.", "The remaining notes are on the crystal's structure and ground state.", "Without spin–orbit coupling, a wide gap in r²SCAN of an oxide of Bi is typically within about 10% of the measured edge of absorption."]}, "run_times": {"this_property": ["HSE06 single point with band energies (26 atoms, 16 k-points, bands at 6 k-points): 82 s on 16 vCPUs (Intel Xeon).", "r²SCAN single point with independent-particle optics (26 atoms, 48 k-points, 24-point k-mesh for the optics, 167 bands, k·p interpolation between the k-points): 99 s on 4 vCPUs (Intel Xeon).", "r²SCAN single point with independent-particle optics (26 atoms, 48 k-points, 1 k-point for the optics, 44 empty bands): 46 s on 4 vCPUs (Intel Xeon).", "Together these used 32 vCPU-minutes."]}}